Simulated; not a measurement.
{"formula": "KPrGeSe4", "space_group": "P2_1", "property": "electronic permittivity and Born charges", "method": {"name": "HSE06 perturbation theory, with the ions held, on the structure from r²SCAN+rVV10", "program": "our DFT code", "known_error": "In our tests of HSE06 on 19 crystals without moments, the electronic permittivity was typically 2% from the measured one, and at worst 35% too low, but no tested crystal had 4f in the core."}, "notes": ["The indices and the reflectance, at normal incidence, hold well below the gap and above the vibrations, and the polarisability is by Clausius and Mossotti's relation. A single permittivity is a mean over directions, and the single index and the reflectance follow from the mean electronic permittivity. The principal indices are listed lowest first, and the birefringence is their spread.", "Tensors have x along a and y in the plane of a and b, and a Born tensor is that of the atom at its site's listed position, with a row for each direction of the field. An element's sites are numbered in the structure's order.", "The structure's stability wasn't tested in HSE06.", "The remaining notes are on the crystal's structure and ground state.", "Pr is calculated as trivalent, with its 4f electrons held in the core, so their moment and levels are left out. Its PAW file is pslibrary's, regenerated with an added f projector that was set by agreement with VASP.", "The gap in r²SCAN+rVV10 is usually too narrow, but the 4f levels that are left out, above all Pr's and Tb's, can really lie inside a wide gap, and make the real one narrower still."], "caution": "Some of these results are doubtful; see the notes after them.", "values": {"electronic_permittivity": 5.22, "refractive_index": 2.28, "principal_refractive_indices": [2.08, 2.362, 2.397], "birefringence": 0.316, "reflectance_below_the_gap": 0.153, "electronic_polarisability_Å3_per_formula_unit": 28.5, "electronic_permittivity_tensor": [[5.74, 0, -0.06], [0, 5.58, 0], [-0.06, 0, 4.33]], "born_charges_e": [{"site": "K", "mean": 1.41, "tensor": [[1.2, -0.01, 0], [0.01, 1.21, 0], [-0.1, 0.04, 1.81]]}, {"site": "Pr", "mean": 3.44, "tensor": [[4.52, -0.02, -0.2], [0.03, 3.58, 0.1], [0.12, -0.18, 2.2]]}, {"site": "Ge", "mean": 2.16, "tensor": [[2.72, -0.03, -0.04], [0.02, 2.31, -0.37], [-0.34, -0.02, 1.45]]}, {"site": "Se1", "mean": -1.82, "tensor": [[-2.26, -0.42, -0.17], [-0.38, -1.8, 0.34], [-0.13, 0.15, -1.39]]}, {"site": "Se2", "mean": -1.74, "tensor": [[-2.39, -0.1, 0.17], [-0.11, -1.08, -0.06], [0.3, -0.13, -1.76]]}, {"site": "Se3", "mean": -1.71, "tensor": [[-1.87, -0.13, 0.04], [0.04, -2.09, -0.16], [0.07, -0.08, -1.16]]}, {"site": "Se4", "mean": -1.73, "tensor": [[-1.92, -0.09, 0.21], [0.07, -2.14, -0.28], [0.09, -0.2, -1.14]]}]}, "structure": {"cell": {"a": 6.867, "b": 7.035, "c": 8.882, "beta": 107.89}, "sites": [["K", "2a", 0.2437, 0, 0.4376], ["Pr", "2a", 0.2695, 0.9951, 0.9459], ["Ge", "2a", 0.2819, 0.5256, 0.1847], ["Se", "2a", 0.0793, 0.5792, 0.921], ["Se", "2a", 0.0833, 0.5301, 0.3539], ["Se", "2a", 0.4687, 0.2681, 0.765], ["Se", "2a", 0.4884, 0.252, 0.2207]], "relaxed_in": "r²SCAN+rVV10", "starting_structure": "a measured one from the Crystallography Open Database"}, "ground_state": {"method": "r²SCAN+rVV10", "program": "our DFT code", "energy_above_hull_meV_per_atom": 0, "magnetic_order_without_4f_moments": "none"}, "notes_on_the_results": {"notes": ["The field's k-mesh was a little too coarse. So HSE06's response is corrected by two thirds of the change that r²SCAN shows from that mesh to a converged one, since HSE06's electronic permittivity changed by about that share in our tests. Uncorrected, the mean electronic permittivity is 5.14."]}, "run_times": {"this_property": ["Our DFT code, HSE06 single point (14 atoms, 18 k-points): 2.0 min on 16 vCPUs (AMD EPYC).", "Our DFT code, HSE06 DFPT permittivity and Born charges with their ground state (14 atoms, 18 k-points): 9.9 min on 32 vCPUs (AMD EPYC).", "Our DFT code, r²SCAN DFPT permittivity and Born charges with their ground state, 2 runs (14 atoms): 2.3 min (18 k-points) and 7.6 min (36 k-points, 432-point k-mesh for the field's response in a reduced basis) on 16 vCPUs.", "Together these used 8.5 vCPU-hours."]}}